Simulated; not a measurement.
{"formula": "Ca2B6O11", "space_group": "P2_1/c", "property": "point defect", "of": {"defect": "F on O's site", "site": ["O", "4e", 0.0709, 0.1988, 0.1543]}, "method": {"name": "HSE06 supercell at one k-point, with the atoms held where r²SCAN left them after a search in PBEsol, and corrected for its size", "program": "VASP 6.6.1, with our DFT code for the band gap and the permittivities, and pydefect 0.10.1 for the correction"}, "notes": ["The remaining notes are on the crystal's structure and ground state.", "The gap in r²SCAN is typically 20 to 30% too narrow, by our tests."], "caution": "Some of these results are doubtful; see the notes after them.", "structure": {"cell": {"a": 8.568, "b": 10.724, "c": 8.631, "beta": 111.31}, "sites": [["Ca", "4e", 0.0251, 0.0085, 0.2814], ["Ca", "4e", 0.4157, 0.1615, 0.6406], ["B", "4e", 0.0092, 0.2495, 0.9881], ["B", "4e", 0.196, 0.237, 0.3073], ["B", "4e", 0.24, 0.6157, 0.6212], ["B", "4e", 0.2852, 0.6554, 0.1006], ["B", "4e", 0.287, 0.0635, 0.9599], ["B", "4e", 0.4163, 0.08, 0.267], ["O", "4e", 0.0709, 0.1988, 0.1543], ["O", "4e", 0.0803, 0.6527, 0.6261], ["O", "4e", 0.1142, 0.6351, 0.0287], ["O", "4e", 0.1437, 0.195, 0.4448], ["O", "4e", 0.2199, 0.5506, 0.463], ["O", "4e", 0.2239, 0.1241, 0.8075], ["O", "4e", 0.326, 0.5352, 0.7647], ["O", "4e", 0.3458, 0.7264, 0.6376], ["O", "4e", 0.362, 0.1803, 0.3462], ["O", "4e", 0.3983, 0.5582, 0.1378], ["O", "4e", 0.3997, 0.1189, 0.0959]], "relaxed_in": "r²SCAN", "starting_structure": "a calculated one from the Materials Project"}, "values": {"host_band_gap_eV": 7.52, "stable_charges": [1, -1], "transition_levels": [{"charges": "+1/-1", "above_valence_band_eV": 5.35, "below_conduction_band_eV": 2.17}]}, "ground_state": {"method": "r²SCAN", "program": "our DFT code", "energy_above_hull_meV_per_atom": 0, "magnetic_order": "none"}, "notes_on_the_results": {"notes": ["Charges from +1 to −1 were calculated, in a supercell of 76 atoms whose images lie 8.6 Å apart. There, at one mean-value k-point, away from Γ, VASP relaxed 14 defect structures with PBEsol, and then, with r²SCAN, the best at each charge that the defect held. A relaxation stops, often at its first step in the second functional, once it is predicted to gain under 4 meV more in the first or 8 meV in the second, and that gain is counted. One that runs out of steps may have up to 50 meV left. The size correction (after Kumagai and Oba) uses a static permittivity of 6.6 to 7.3 by axis. Of three sites it is on the one that is lowest at a charge of +1, by 0.24 and 0.54 eV in PBEsol. Its other charges were started only there, and on another site its levels may differ. Of the eleven sites that O has, only three were calculated.", "VASP then ran HSE06 on three of the defect's structures and on the perfect cell, with the atoms held. Those are the states that were stable in r²SCAN or might become so, and the hybrid hasn't tested any other charge. The valence-band top is the perfect cell's highest level, moved by r²SCAN's step from its k-point to the true top, and the gap of 7.5 eV is HSE06's by our DFT code.", "As the Fermi level rises through the gap, the defect's charge goes from +1 to −1. (+1/−1) lies 5.35 eV above the valence-band top and 2.17 eV below the conduction-band bottom. It takes more than one electron at once (negative U), and there the charge 0 lies 0.71 eV higher.", "Counting from the valence-band top, the study from r²SCAN's energies, in the same gap, has (+1/−1) at 5.27 eV.", "At a charge of +1, it has 1 B at 1.47 Å, where O had 2 B at 1.43 Å (of which 1 B is now 2.08 Å away). At a charge of −1, it has 1 B at 1.46 Å, where O had 2 B at 1.43 Å (of which 2 B are now 3.92 to 4.02 Å away), and lies 3.5 Å off the site, and one Ca atom has moved 0.9 Å off its site.", "At a charge of −1 it has moved so far that it is really an interstitial beside a vacancy. Only the nearest neighbours are listed, so longer bonds may be left out.", "HSE06 often makes so wide a gap too narrow, by a few tenths of an eV or, in the widest, by over 2 eV, so levels may lie further from one edge or both than is given, and one just inside the true gap may be missed."], "on_the_method": {"known_error": "Twenty donors' levels were 0.13 eV from measured ones on average, but the eight deeper than 0.1 eV were 0.3 off and the worst 1.2."}}, "run_times": {"this_property": ["Our DFT code, r²SCAN single point (76 atoms, 16 k-points): 23 s on 16 vCPUs (Intel Xeon).", "Our DFT code, HSE06 single point (76 atoms, 8 k-points): 2.4 min on 32 vCPUs (Intel Xeon).", "Our DFT code, r²SCAN single point with band energies (76 atoms, 36 k-points, bands at 4 k-points): 23 s on 16 vCPUs (Intel Xeon).", "Our DFT code, r²SCAN DFPT Γ-point phonons, permittivity and Born charges with their ground state (76 atoms, 16 k-points, further k-points of its own for the field's response): 12 min on 16 vCPUs (Intel Xeon).", "pydefect, finite-size charge corrections, 15 runs: 1 to 3 s each on 4 vCPUs, summing to 34 s.", "Its runs, timed or not, include those on the perfect crystal, and the semilocal search for the defect's structures."]}}